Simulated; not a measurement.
{"formula": "MoC", "space_group": "P-6m2", "property": "Bader charges", "method": {"name": "r²SCAN, with Bader's analysis of the density", "program": "our DFT code", "known_error": "In our tests on over 100 crystals, our DFT code's and VASP's mean charges of an element differed by 0.01 e in the median, and by about 0.3 e at most, in perchlorates, where our DFT code's match a calculation with all the electrons."}, "notes": ["A Bader charge is not an oxidation state: in a salt it's usually smaller, and in an alloy it also counts how the atoms share the space.", "Our own script averages the atoms' charges, and gives any maximum of the density on a bond between two like atoms of a non-metal or metalloid to those atoms.", "Electrons between the atoms, as in an electride, count as an atom's unless the density has a maximum there."], "values": {"mean_charges_e": {"Mo": 1.33, "C": -1.33}, "mean_basin_volumes_Å3": {"Mo": 11.2, "C": 9.5}}, "structure": {"cell": {"a": 2.911, "c": 2.817}, "sites": [["Mo", "1a", 0, 0, 0], ["C", "1d", "1/3", "2/3", 0.5]], "relaxed_in": "r²SCAN", "starting_structure": "a calculated one from the Materials Project"}, "ground_state": {"method": "r²SCAN", "program": "our DFT code", "energy_above_hull_meV_per_atom": 0, "magnetic_order": "none"}, "run_times": {"this_property": ["Our DFT code, r²SCAN single point with Bader charges (2 atoms, 12,696 k-points): 9 s on 4 vCPUs (Intel Xeon)."]}}